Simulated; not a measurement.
{"formula": "In2Sn", "space_group": "C2/m", "property": "relaxed structure and formation energy", "method": {"name": "r²SCAN", "program": "dft", "known_error": "On alloys and other crystals with few anions or none in our tests, it missed measured formation enthalpies by 0.05 eV per atom and volumes by 1.5% on average. Its competing phases and elements may have used any of our builds. Put on one zero, their energies agreed within 0.13 meV per atom in nine of ten, but about one magnetic run in fifty ended in another state."}, "notes": ["A learned potential took the relaxation's first steps, and DFT finished it. No distortion of lower symmetry was looked for, except any that an order of spins or orbitals brings, so the crystal may be unstable against one.", "The hull is built from a list of measured and predicted phases of these elements, in the same method. Most of those were relaxed by a learned potential and then loosely by DFT, which in a few left the potential's cell as it was.", "The states at the Fermi level are averaged over about 0.1 eV.", "A label such as In1 counts that element's sites, in the structure's order.", "The formation energy is relative to tetragonal In and grey Sn.", "r²SCAN puts grey tin, the reference for Sn, about 0.1 eV per atom too far below white tin, the metal (against the real difference in Mehl et al., arXiv:2010.07168). So a metal's formation energy can be about 0.1 eV too high for each Sn atom, as our fit to measured intermetallics also finds, with a wide scatter. That changes its energy above the hull only where elemental Sn is a competing phase."], "caution": "Some of these results are doubtful; see the notes after them.", "values": {"formation_energy_eV_per_atom": 0.049, "energy_above_hull_meV_per_atom": 62, "cohesive_energy_eV_per_atom": 2.64, "band_gap_eV": 0.0, "states_at_fermi_level_per_eV_per_atom": 0.44, "unenhanced_sommerfeld_coefficient_mJ_per_K2_per_mol_of_atoms": 1.04, "density_g_per_cm3": 7.05, "volume_Å3_per_atom": 27.34, "magnetic_order": "none", "formation_energy_with_spin_orbit_eV_per_atom": 0.048, "band_gap_with_spin_orbit_eV": 0.0, "states_at_fermi_level_with_spin_orbit_per_eV_per_atom": 0.44, "dimensions_of_bonding": 3, "is_polar": false, "nearest_neighbours_Å": {"Sn–Sn": 2.97, "In–Sn": 3.08}, "neighbours": {"In1": "4 Sn (2 at 3.08 and 2 at 3.62 Å) and 6 In (4 at 3.10 to 3.22 and 2 at 3.63 Å)", "In2": "3 Sn (2 at 3.09 and 1 at 3.11 Å) and 5 In (2 at 3.10, 1 at 3.21 and 2 at 3.63 Å)", "Sn": "1 Sn at 2.97 Å and 7 In (5 at 3.08 to 3.11 and 2 at 3.62 Å)"}, "lowest_mixture_of_other_formulas": [{"formula": "In", "space_group": "Cmce", "share_of_atoms": 0.667, "formation_energy_eV_per_atom": -0.019, "lies_below_the_elements_reference": true, "structure_is_by_analogy": true}, {"formula": "Sn", "share_of_atoms": 0.333}], "energy_above_that_mixture_meV_per_atom": 62}, "structure": {"cell": {"a": 12.383, "b": 4.118, "c": 7.417, "beta": 119.82}, "sites": [["In", "4i", -0.0406, 0, 0.175], ["In", "4i", 0.3015, 0, 0.8319], ["Sn", "4i", 0.3772, 0, 0.4895]], "relaxed_in": "r²SCAN", "before_relaxation": {"source": "a calculated one from the Alexandria database", "space_group": "C2/m", "cell": {"a": 10.585, "b": 4.733, "c": 6.773, "beta": 104.21}, "sites": [["In", "4i", 0.0017, 0, 0.2501], ["In", "4i", 0.3321, 0, 0.9169], ["Sn", "4i", 0.3338, 0, 0.419]]}}, "notes_on_the_results": {"notes": ["The values with spin–orbit coupling rest on a further run, with no atom moved. All the others leave it out. The coupling's change in the states at the Fermi level is only rough, above all near a band's edge, since its tetrahedra aren't corrected for the bands' curvature.", "The crystal's relaxation moved far from the starting structure.", "Another structure of this formula, one from Alexandria in space group Cmmm, lies 13 meV per atom above the crystal.", "No lower state came from starting with parallel or opposed spins."]}, "run_times": {"relaxation_and_ground_state": ["The learned potential PET-MAD, first guess at the structure, which DFT may not use (6 atoms): 14 s on 4 vCPUs (Intel Xeon).", "r²SCAN single point, 9 runs (6 atoms): from 8 s (200 k-points, light settings) to 19 s (560 k-points) on 4 vCPUs, summing to 1.8 min.", "r²SCAN single point, 4 runs (12 atoms, spin-polarised, light settings): from 8 s (100 k-points) to 12 s (120 k-points) on 16 vCPUs (AMD EPYC), summing to 38 s.", "r²SCAN relaxation, 4 runs (6 atoms): from 8 s (225 k-points, 7 steps) to 26 s (288 k-points, 21 steps) on 16 vCPUs (AMD EPYC), summing to 68 s.", "r²SCAN single point with band energies (6 atoms, 288 k-points, bands at 386 k-points): 14 s on 16 vCPUs (Intel Xeon).", "r²SCAN single point with density of states (6 atoms, 135 k-points, 1,080-point k-mesh for the density of states): 8 s on 16 vCPUs (AMD EPYC).", "r²SCAN+SOC single point with density of states (6 atoms, 135 k-points, 1,080-point k-mesh for the density of states): 80 s on 16 vCPUs (Intel Xeon).", "Together these used 63 vCPU-minutes."]}}